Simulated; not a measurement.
{"step": "H2* → 2 H*", "face": "IrAl(110)", "about": "Part of a network of reactions for the thermal atomic layer deposition of IrAl on itself. The slab was cut from the crystal at rev-vdW-DF2's lattice (a = 3.006 Å), and is 6.5 Å thick, with its lowest 50% of atoms held and Al and Ir outermost. In rev-vdW-DF2 it had the lowest surface energy, by only 1 to 3%, of 8 endings of 5 low-index faces that aren't polar, each in its smallest cell, at chemical potentials midway between those of the film's equilibria with its two neighbouring solids. In rev-vdW-DF2's tests of this slab with Cl, CO and an adatom, a finer k-mesh than the energies' moved an energy of adsorption by up to 0.04 eV (2.2%), a wider cell (where the site was the same) by 0.02 eV (1.0%), and more held layers by 0.08 eV (4.1%), where the percentages are of those energies' mean size.", "method": "Plane-wave PAW DFT in our DFT code. rev-vdW-DF2 made the structures and vibrations, from starts that learned potentials proposed, and r²SCAN+rVV10, optB88-vdW and RPBE are single points on those structures. optB88-vdW is close kin to rev-vdW-DF2, so their agreement shows little, and RPBE has no dispersion, so it binds large fragments too weakly. A star marks what is adsorbed. Each fragment is alone in its cell on a clean face, where a film that grows is crowded and rough. Energies are electronic, with no zero-point energy unless they say so. The slab is Al32Ir32, with its lowest 32 atoms held, in a cell of 1.02 nm² by 22.5 Å, with a dipole correction. Its k-mesh is 2×2 shifted for structures and 3×3 for energies, which are extrapolated from a Gaussian smearing of 0.2 eV. Each energy had a search for lower electronic states. rev-vdW-DF2's also tested for a magnet, and the other methods have spin only where it found one. Wavenumbers are with the slab held still, so by the reduced mass the stretch of a bond to one of its atoms is too low, by up to about half where that atom is much the lighter. Reactants and products are each at their lowest found, and apart, from runs that aren't among those timed here. For a metal complex that any cycle doses, a whole silane, H2, O2, O3 and N2O, that is only among the forms in which it lands from the gas. Free molecules and solids were relaxed in rev-vdW-DF2 too, in cells and meshes of their own, and each method has one cutoff for them and the slab. Atoms count as bonded within 1.22 times the sum of their covalent radii plus 0.1 Å, and hollows of different stacking aren't told apart.", "search": "The learned potential PET-MAD began 36 scans and 80 guesses with the bonds half made, and refined the lowest. Another learned potential climbed from 32 copies of the lowest tops. DFT tried 4 of the lowest paths, and a lower one may exist. Moves between sites and conformers are taken to be faster than the step. One calculator jumped between all these structures, which is the likely cause of any warning on its trajectory's energy.", "known_errors": ["Against 15 barriers of small molecules on Ru, Rh, Ir and NiAl, derived from measurements (three are those of functionals that match molecular beams, one of them RPBE), the mean absolute error was 0.41 eV (46% of the mean size) in rev-vdW-DF2, 0.50 (55%) in r²SCAN+rVV10, 0.35 (39%) in optB88-vdW and 0.16 (18%) in RPBE. On average rev-vdW-DF2 put the 7 from the gas 0.56 eV (77%) too low, the 5 splittings on the surface 0.29 eV (31%) too low and the 3 recombinations 0.28 eV (22%) too high. In rev-vdW-DF2, 29 differences between them of over 0.2 eV (0.87 on average) were 58% off, and 86% had the right sign. So rev-vdW-DF2 missed our pass mark (0.2 eV and 25%, with differences under 50% off and 85% right in sign). RPBE met it. Trends between faces are barely tested. No measured case had a halogen, a precursor or a large ligand, or was on Mo or a silicide.", "A random 162 steps were searched again on PET-MAD alone, about three times as hard and from another seed. In rev-vdW-DF2 its top was over 0.1 eV lower (about 14% of a typical barrier) in 24, and that much higher in 11. Only 10 of the lower ones were converged saddles that lead to the products, and those were at most 0.5 eV lower.", "As a test of the program alone, VASP made r²SCAN+rVV10 single points on the same structures for 1099 steps of smaller fragments without spin. Its barriers differed from our DFT code's by a mean 0.004 eV (0.6% of their mean size), and by at most 0.03."], "outcome": "The top is a saddle that was converged on DFT's forces, with a negative curvature along its mode. DFT relaxations from its two sides gave the structures before and after it. Those could stop at 0.05 eV/Å, so either may be a shelf and no true minimum. The saddle's mode hardly changes the reacting H–H distance, so it's mainly another motion, such as a turn, a slide or an approach to the slab.", "top_above_the_reactants_eV": {"rev-vdW-DF2": 0.11, "r²SCAN+rVV10": 0.03, "optB88-vdW": 0.13, "RPBE": 0.21, "range": "0.18 eV, 150% of their mean size (0.10 eV without RPBE)"}, "top_above_the_free_molecule_eV": {"rev-vdW-DF2": 0.06, "r²SCAN+rVV10": -0.01, "optB88-vdW": 0.08, "RPBE": 0.22, "range": "0.23 eV, of values near zero (0.09 eV without RPBE)", "signs": "too near zero to tell"}, "reaction_energy_eV": {"rev-vdW-DF2": -1.2, "r²SCAN+rVV10": -1.43, "optB88-vdW": -1.09, "RPBE": -1.04, "range": "0.39 eV, 33% of their mean size (0.34 eV without RPBE)", "signs": "agree"}, "rates": {"about": "By transition-state theory, at kT/h over the highest in free energy of the top and the two sides, with no tunnelling, diffusion or count of equivalent paths. Where two fragments meet, a constant is per site, and is to be multiplied by both coverages. The adsorbate's atoms vibrate harmonically on a rigid slab, with imaginary modes and those under 50 cm⁻¹ raised to that, which understates the entropy of what is loosely bound.", "°C": [200, 300, 400], "forward": {"rev-vdW-DF2_zero_point_change_to_the_top_eV": 0.0, "rev-vdW-DF2_prefactor_over_the_top_at_300_°C_per_s": "2.2e+11", "log10_rate_constant_per_s": {"rev-vdW-DF2": [10.2, 10.4, 10.5], "r²SCAN+rVV10": [11.0, 11.0, 11.1], "optB88-vdW": [10.0, 10.2, 10.3], "RPBE": [9.1, 9.5, 9.8], "range": [1.9, 1.5, 1.3], "range_without_RPBE": [1.0, 0.8, 0.8]}}, "backward": {"rev-vdW-DF2_zero_point_change_to_the_top_eV": -0.03, "rev-vdW-DF2_prefactor_over_the_top_at_300_°C_per_s": "1.8e+13", "log10_rate_constant_per_s": {"rev-vdW-DF2": [-0.4, 2.1, 3.8], "r²SCAN+rVV10": [-2.1, 0.7, 2.7], "optB88-vdW": [0.4, 2.7, 4.4], "RPBE": [0.2, 2.6, 4.2], "range": [2.5, 2.0, 1.7], "range_without_RPBE": [2.5, 2.0, 1.7]}}, "from_the_gas": {"about": "Of an ideal gas that is trapped at every collision, and then either leaves or takes this step, on 15 sites a nm².", "collisions_per_site_and_s_at_10_Pa": [57000.0, 52000.0, 48000.0], "log10_chance_per_collision": {"rev-vdW-DF2": [-1.4, -1.2, -1.0], "r²SCAN+rVV10": [-0.7, -0.6, -0.6], "optB88-vdW": [-1.6, -1.3, -1.1], "RPBE": [-3.1, -2.5, -2.1], "range": [2.4, 1.9, 1.5], "range_without_RPBE": [0.9, 0.7, 0.5]}}}, "in_rev-vdW-DF2": {"apart": {"H2*": "no bond to the slab", "H*": "H to 1 Ir"}, "along_the_path": {"before": {"eV_against_the_top_on_the_structures_mesh": -0.13, "parting_H1–H2_Å": 0.75, "bonded": "no bond to the slab"}, "top": {"eV_against_the_top_on_the_structures_mesh": 0.0, "parting_H1–H2_Å": 0.77, "bonded": "no bond to the slab"}, "after": {"eV_against_the_top_on_the_structures_mesh": -1.19, "parting_H1–H2_Å": 1.99, "bonded": "H to 1 Ir (×2)"}}, "at_the_top": {"bonds_to_the_slab_Å": "none, and the nearest contact is 2.33 Å", "own_bonds_Å": {"H1–H2": 0.77}, "bader_charge_e": 0.0, "bader_charges_e": {"H1": 0.01, "H2": -0.01}, "work_function_eV": {"clean": 5.22, "with_it": 5.03}, "largest_move_of_a_slab_atom_Å": 0.05, "wavenumbers_cm-1": "368i 136 203 239 273 3981", "structure_Å": "H1 0.00 0.00 2.45; H2 0.10 0.68 2.09"}}, "doubts": ["Some of these results are doubtful; see the notes after them."], "notes_on_the_results": {"doubts": ["On PET-MAD the molecule broke as it landed in 17 of 40 tries, so it probably also has a faster way to split than this one."]}, "run_times": ["a search for a fragment's poses with the learned potential PET-MAD (66 atoms): 129 s on 16 vCPUs (AMD EPYC).", "a search for a step's saddles with the learned potential PET-MAD (66 atoms): 1,571 s on 16 vCPUs (AMD EPYC).", "rev-vdW-DF2 search for a saddle and its ends in our DFT code, with the learned potential PET-MAD choosing the steps, 2 runs (66 atoms): 315 to 1,081 s each on 16 vCPUs (AMD EPYC).", "rev-vdW-DF2 relaxation of a slab in our DFT code (64 atoms): 18 s on 16 vCPUs (AMD EPYC).", "rev-vdW-DF2 single point on a slab in our DFT code, with a search for lower electronic states, 3 runs (64 to 66 atoms): 18 to 173 s each on 16 vCPUs (AMD EPYC).", "r²SCAN+rVV10 single point on a slab in our DFT code, with a search for lower electronic states, 2 runs (64 to 66 atoms): 67 to 74 s each on 16 vCPUs (AMD EPYC).", "optB88-vdW single point on a slab in our DFT code, with a search for lower electronic states, 2 runs (64 to 66 atoms): 24 to 33 s each on 16 vCPUs (AMD EPYC).", "RPBE single point on a slab in our DFT code, with a search for lower electronic states, 2 runs (64 to 66 atoms): 18 to 34 s each on 16 vCPUs (AMD EPYC).", "searches for saddles and their ends with a learned potential, and not DFT (66 atoms): 4 s on one shared H100.", "rev-vdW-DF2 force constants of an adsorbate by finite differences in our DFT code (66 atoms): 135 s on 16 vCPUs (AMD EPYC)."]}